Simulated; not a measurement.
{"formula": "Pr6N3S4Br", "space_group": "Pnma", "property": "surface energy and band edges", "of": {"face": "(1 0 1)", "termination": "Pr, with Pr2NS2Br at 0.32 Å beneath it as cut"}, "method": {"name": "r²SCAN on a slab, with HSE06 for the band edges that are marked so", "program": "our DFT code", "known_error": "In our tests on ten faces, ionisation energies were on average 0.4 eV off in HSE06 and 0.8 in r²SCAN, and up to 1.1 and 1.7 too low (MgO), and seven faces' affinities 0.3 and 0.4 eV off on average, and up to 0.9 and 1.2; the surface energy is untested."}, "notes": ["The band edges given are the crystal's own.", "The surface stress is rough: in our test on one face of a metal, it went from 0.8 to 1.9 N/m with the mesh and the thickness.", "The cut breaks 6.6 Pr–S (3.04 to 3.08 Å), 4.9 Pr–Br (3.16 to 3.53 Å) and 3.3 Pr–N (2.37 Å) bonds per nm², for the two new faces together.", "The band edges leave out the 4f levels of Pr, which may really lie in the gap and set the ionisation energy or the affinity.", "The slab is bare and stoichiometric. A learned potential (PET-OMat) chose its cut and starting positions, from which r²SCAN relaxed it, with its middle held. A reconstruction may have been missed.", "The remaining notes are on the crystal's structure and ground state.", "Pr is calculated as trivalent, with its 4f electrons held in the core, so their moment and levels are left out. Its PAW file is pslibrary's, regenerated with an added f projector that was set by agreement with VASP.", "The gap in r²SCAN is typically 20 to 30% too narrow, by our tests."], "caution": "Some of these results are doubtful; see the notes after them.", "values": {"surface_energy_J_per_m2": 0.97, "ionisation_energy_eV": 4.83, "electron_affinity_eV": 3.32, "ionisation_energy_hse06_eV": 5.25, "electron_affinity_hse06_eV": 3.15, "work_function_eV": 3.92, "gap_at_face_eV": 0.0, "tensile_surface_stress_averaged_over_directions_N_per_m": 0.6, "outer_atoms_move_out_from_slab_middle_A": {"Pr": -0.22}}, "structure": {"cell": {"a": 11.599, "b": 4.066, "c": 27.593}, "sites": [["Pr", "4c", 0.0581, 0.25, 0.078], ["Pr", "4c", 0.0615, 0.25, 0.8072], ["Pr", "4c", 0.0994, 0.25, 0.5356], ["Pr", "4c", 0.1251, 0.25, 0.2835], ["Pr", "4c", 0.2549, 0.25, 0.6711], ["Pr", "4c", 0.2515, 0.25, 0.9359], ["N", "4c", 0.3867, 0.25, 0.7379], ["N", "4c", 0.4014, 0.25, 0.9861], ["N", "4c", 0.4381, 0.25, 0.6254], ["S", "4c", 0.2935, 0.25, 0.1023], ["S", "4c", 0.3095, 0.25, 0.3622], ["S", "4c", 0.357, 0.25, 0.4942], ["S", "4c", 0.3646, 0.25, 0.2355], ["Br", "4c", 0.4613, 0.25, 0.8627]], "relaxed_in": "r²SCAN", "starting_structure": "a measured one from the Crystallography Open Database", "slab": {"atoms": 112, "thickness_A": 21.4, "surface_cell": {"a": 4.07, "b": 29.93, "gamma": 90.0}}}, "ground_state": {"method": "r²SCAN", "program": "our DFT code", "energy_above_hull_meV_per_atom": 0, "magnetic_order_without_4f_moments": "none"}, "notes_on_the_results": {"notes": ["The face has states of its own at the Fermi level. Moments or a larger reconstruction could open a gap and lower the energy.", "HSE06 was run on a mesh that is coarse for a slab with no gap, so its band edges are less sure.", "Another cut of this face gives 0.83 J/m²."]}, "run_times": {"this_property": ["The learned potential PET-OMat, first guess at the structure, which DFT may not use (56 atoms): 11 s on 4 vCPUs (AMD EPYC).", "The learned potential PET-OMat, screening and relaxations of candidate slabs, 4 runs: from 1.7 min (at most 128 atoms, 1 face) to 11 min (at most 200 atoms, 6 faces) on 16 vCPUs, summing to 28 min.", "Our DFT code, r²SCAN relaxation in a fixed cell, 11 runs (cell with vacuum): from 27 s (56 atoms, 4 k-points, 7 steps) to 5.0 min (112 atoms, 18 k-points, 8 steps) on 16 vCPUs (AMD EPYC), summing to 26 min.", "Our DFT code, r²SCAN single point, 17 runs: from 15 s (56 atoms, 5 k-points, cell with vacuum) to 7.5 min (168 atoms, 28 k-points, cell with vacuum) on 16 vCPUs, summing to 36 min.", "Our DFT code, r²SCAN single point with band energies, 5 runs: from 9 s (56 atoms, 10 k-points, bands at 1 k-point) to 20 min (168 atoms, 28 k-points, bands at 15 k-points, cell with vacuum) on 16 vCPUs, summing to 31 min.", "Our DFT code, HSE06 single point with band energies (56 atoms, 6 k-points, bands at 2 k-points): 49 min on 32 vCPUs (Intel Xeon).", "Our DFT code, HSE06 single point, 3 runs (cell with vacuum): from 27 min (56 atoms, 4 k-points) to 6.1 h (112 atoms, 5 k-points) on 32 vCPUs, summing to 9.6 h.", "Our DFT code, HSE06 single point (56 atoms, 5 k-points, cell with vacuum): 42 min on 16 vCPUs (AMD EPYC).", "Together these used 378 vCPU-hours.", "These runs were for 4 cuts of its faces together."]}}